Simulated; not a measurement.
{"material": "amorphous SiO₂/largely crystalline HfO₂ with an oxide layer of 75% In and 25% Lu", "family": "dipole layers between amorphous silica and largely crystalline hafnia", "design": {"dopant": "In", "codopant": "Lu", "share": 25}, "added_cations_1e14_per_cm2": {"In": 5.44, "Lu": 1.81}, "method": "Learned potentials made this structure. NEP89 quenched the two films, and PET-MAD relaxed them, and then, with every mass set to 25 u, melted the middle of the stack at 5000 K, held it at 3200 K for 4.5 ps, cooled it to 1400 K in 9 ps and then to 100 K, and relaxed it. r²SCAN at 500 eV (PAW, Γ point, dipole correction) then relaxed it for up to 12 steps, towards 0.12 eV/Å. Atoms tagged 0 stayed where the potentials put them, and those tagged 2 moved as one body. The undoped stacks' and crystalline oxides' values were calculated beforehand in the DFT code, with the same PAW files. A threshold shift is the vacuum step of a blank, which is the same stack with a layer of HfO₂, less this stack's.", "check_against_measurements": "This method missed its check: for six elements, differences between mean shifts were 0.32 V off, where 0.25 was allowed and predicting no change gives 0.44. That supports a large change's direction, and not its size. The other quantities are unchecked. No measured shift was compared for In. No measured shift was compared for Lu.", "limits": "There is no silicon channel, gate metal or fixed charge, and the layer was put at the interface by hand. The potentials have no explicit long-range electrostatics. PET-MAD's energies favour large dipoles more than r²SCAN's do, so it probably exaggerates differences between layers. The slab's free faces can set its gap. The melt's height is fixed by an assumed volume for each oxide, which the added thickness mostly repeats.", "note": "This is one small glass. Its step scatters from glass to glass by 0.6 to 1.2 V, depending on the layer, so only the mean of many is a prediction. A state's shares are as the DFT code divides it among the atoms, and another division would give other shares.", "zero_of_the_shifts": "The blank only adds HfO₂ to HfO₂, which should shift nothing, yet its vacuum step lies 0.26 ± 0.05 V from that of the stack with no layer, for an unknown cause. So the zero of these shifts is unsure by about that much, and those from the blank were mostly more negative than the measured ones. This layer's mean shift is negative from the blank and positive from the stack with no layer, so the calculation doesn't show which way it moves a threshold.", "threshold_shift_of_all_cells_V": {"mean": -0.205, "standard_error": 0.072, "cells": 127, "mean_from_the_stack_with_no_layer": 0.057}, "r2SCAN": {"vacuum_step_hafnia_less_silica_eV": -1.068, "slab_gap_eV": 2.898, "highest_filled_state_shares": {"Si": 0.0, "O": 0.95, "Hf": 0.04, "In": 0.0, "Lu": 0.0}, "lowest_empty_state_shares": {"Si": 0.05, "O": 0.55, "Hf": 0.02, "In": 0.37, "Lu": 0.02}, "threshold_shift_V": -0.537, "largest_force_left_eV_per_angstrom": 0.072, "dopants": {"In": {"effective_coordination_number": 4.38, "oxygen_bond_angstrom": 2.085, "share_of_its_oxygens_on_Si": 0.52, "share_of_its_oxygens_on_Hf": 0.43}, "Lu": {"effective_coordination_number": 5.55, "oxygen_bond_angstrom": 2.216, "share_of_its_oxygens_on_Si": 0.33, "share_of_its_oxygens_on_Hf": 0.75}}, "Si_O_Si_bridges": 41, "oxygens_on_one_Si": 14, "O_O_bonds": 0}, "structure_from_the_learned_potentials": {"cell_angstrom": [10.5, 10.5, 29.0], "elements": "Si Si O O Si O O Si O Si Si Si O O O O Si Si O O O O Si O O O O O Si O Si O O O O O Si O Si O Si O O O O O O O O O Si O Si Si Si Si O Si O O O O O Si Si O O O O O O Si O Hf O Hf O O O O O O O O O Hf O Hf Hf O O O O O O Hf Hf O Hf Hf O O O O O O Hf Hf O Hf Hf Hf O O Hf O Hf O O Hf O Hf O O Hf Hf O Hf O O O O O O Hf O O O O Hf O Hf O O In O O Lu Lu O O In O O O In In O O In O O O In", "tags": "01100001000110100010110101011010010101101011100000010111000111101101010122212111112121121221121211112112222111212221222222221211222111221122111111111111111111111111", "positions_angstrom": [[4.136, 7.156, 6.352], [6.817, 9.167, 11.883], [8.329, 9.705, 12.362], [8.192, 3.64, 8.67], [0.783, 10.255, 6.004], [3.46, 0.611, 9.036], [5.888, 6.121, 8.57], [4.224, 6.178, 11.594], [10.328, 5.417, 7.948], [1.398, 2.364, 6.497], [1.23, 7.497, 5.923], [5.673, 3.967, 15.063], [7.307, 7.84, 10.976], [1.045, 3.868, 6.073], [2.62, 2.808, 10.082], [9.166, 0.664, 8.869], [3.33, 0.616, 7.428], [4.938, 7.411, 8.967], [5.523, 6.135, 12.5], [4.761, 0.127, 6.889], [7.776, 3.154, 11.426], [8.578, 8.334, 14.575], [5.347, 4.935, 7.548], [3.595, 0.807, 11.557], [4.253, 4.158, 8.457], [5.9, 8.884, 13.162], [7.31, 9.97, 7.105], [1.168, 2.476, 14.092], [8.694, 7.045, 10.72], [4.71, 5.647, 6.232], [8.652, 3.81, 10.224], [0.608, 2.029, 7.878], [0.932, 1.259, 5.368], [1.043, 0.79, 10.235], [3.703, 7.352, 7.91], [3.994, 4.712, 10.979], [5.804, 9.42, 7.173], [5.205, 2.386, 10.276], [9.318, 8.705, 13.199], [8.168, 1.87, 6.723], [10.439, 1.606, 9.303], [9.794, 10.191, 6.6], [8.433, 1.96, 13.816], [6.084, 10.309, 10.96], [2.947, 6.593, 12.544], [0.265, 6.257, 5.479], [1.03, 7.616, 7.552], [5.348, 8.243, 6.105], [2.071, 10.156, 7.022], [5.714, 8.797, 8.677], [7.937, 3.423, 7.096], [10.026, 2.907, 10.211], [8.584, 0.428, 7.347], [2.626, 1.199, 10.287], [4.071, 3.526, 9.923], [0.61, 3.978, 14.666], [6.418, 3.913, 6.92], [10.377, 4.962, 6.386], [2.784, 7.264, 5.495], [4.357, 7.324, 10.444], [9.653, 7.443, 12.098], [1.994, 4.38, 15.497], [7.116, 5.636, 18.23], [0.256, 6.779, 8.717], [5.222, 1.137, 11.361], [4.481, 2.893, 14.964], [2.973, 2.084, 6.799], [9.428, 7.539, 9.355], [0.846, 8.879, 5.152], [9.972, 3.65, 15.761], [8.918, 4.305, 6.142], [7.265, 2.668, 12.896], [3.589, 0.407, 23.784], [10.209, 7.404, 22.32], [6.075, 2.155, 22.02], [8.498, 5.684, 19.746], [6.073, 5.654, 22.027], [4.61, 7.383, 20.174], [9.994, 2.152, 18.125], [1.947, 0.447, 16.094], [4.523, 5.612, 18.064], [0.266, 4.955, 13.441], [0.824, 9.153, 22.028], [6.576, 3.638, 16.371], [0.822, 5.656, 22.033], [0.626, 7.429, 18.366], [1.899, 5.745, 17.95], [2.296, 2.156, 23.412], [6.056, 0.432, 18.222], [8.838, 3.904, 23.788], [8.799, 2.16, 21.824], [7.217, 0.236, 16.543], [9.903, 0.443, 20.236], [3.552, 2.162, 21.828], [5.064, 5.487, 15.222], [10.209, 3.905, 22.317], [3.404, 2.181, 19.627], [2.148, 3.953, 19.837], [0.651, 3.97, 18.445], [8.68, 2.08, 19.767], [6.074, 9.154, 22.025], [1.99, 9.022, 17.842], [9.936, 5.64, 18.292], [3.55, 9.153, 21.831], [3.587, 3.904, 23.786], [8.796, 5.654, 21.832], [2.295, 5.654, 23.417], [3.371, 9.182, 19.609], [4.873, 9.202, 18.197], [8.609, 9.122, 19.759], [2.295, 9.153, 23.415], [0.91, 0.515, 17.949], [8.838, 0.407, 23.778], [8.836, 7.405, 23.79], [7.544, 9.153, 23.413], [9.991, 7.484, 20.096], [10.212, 0.405, 22.311], [6.397, 3.903, 23.838], [3.546, 5.654, 21.83], [7.546, 2.156, 23.408], [3.586, 7.404, 23.785], [4.962, 0.405, 22.314], [6.399, 0.407, 23.838], [1.146, 3.903, 23.844], [3.266, 5.714, 19.715], [7.544, 5.653, 23.415], [9.998, 3.813, 20.137], [6.108, 3.899, 18.473], [1.149, 0.406, 23.838], [1.146, 7.407, 23.848], [6.396, 7.405, 23.84], [3.384, 7.658, 15.359], [4.624, 0.439, 20.15], [2.171, 0.471, 19.516], [4.958, 3.904, 22.313], [8.798, 9.151, 21.83], [4.704, 3.907, 20.091], [9.944, 9.476, 18.189], [0.824, 2.156, 22.025], [4.959, 7.402, 22.314], [6.702, 3.882, 13.804], [8.739, 9.224, 16.393], [7.47, 3.886, 20.006], [7.374, 0.257, 19.716], [4.959, 7.306, 14.037], [9.792, 0.438, 15.94], [7.354, 2.23, 18.208], [1.704, 8.903, 15.6], [8.369, 2.237, 16.271], [7.616, 8.55, 17.892], [2.051, 2.452, 17.805], [10.272, 0.995, 13.965], [7.468, 7.422, 20.158], [0.239, 9.481, 13.562], [1.174, 6.403, 9.995], [2.753, 2.314, 15.741], [3.289, 5.796, 16.325], [5.987, 1.682, 12.676], [0.087, 7.872, 16.381], [6.002, 7.366, 18.578], [8.758, 5.403, 10.657], [4.781, 2.084, 18.121], [2.157, 7.454, 19.817], [1.044, 6.085, 11.976]]}, "structure_after_r2SCAN": {"cell_angstrom": [10.5, 10.5, 29.0], "elements": "Si Si O O Si O O Si O Si Si Si O O O O Si Si O O O O Si O O O O O Si O Si O O O O O Si O Si O Si O O O O O O O O O Si O Si Si Si Si O Si O O O O O Si Si O O O O O O Si O Hf O Hf O O O O O O O O O Hf O Hf Hf O O O O O O Hf Hf O Hf Hf O O O O O O Hf Hf O Hf Hf Hf O O Hf O Hf O O Hf O Hf O O Hf Hf O Hf O O O O O O Hf O O O O Hf O Hf O O In O O Lu Lu O O In O O O In In O O In O O O In", "tags": "01100001000110100010110101011010010101101011100000010111000111101101010122212111112121121221121211112112222111212221222222221211222111221122111111111111111111111111", "positions_angstrom": [[4.136, 7.156, 6.352], [6.894, 9.3, 11.708], [8.418, 9.848, 12.11], [8.192, 3.64, 8.67], [0.783, 10.255, 6.004], [3.46, 0.611, 9.036], [5.888, 6.121, 8.57], [4.184, 6.244, 11.589], [10.328, 5.417, 7.948], [1.398, 2.364, 6.497], [1.23, 7.497, 5.923], [5.76, 4.175, 14.835], [7.325, 7.902, 10.888], [1.045, 3.868, 6.073], [2.62, 2.82, 10.086], [9.166, 0.664, 8.869], [3.33, 0.616, 7.428], [4.938, 7.411, 8.967], [5.53, 6.241, 12.42], [4.761, 0.127, 6.889], [7.811, 3.138, 11.32], [8.568, 8.507, 14.334], [5.347, 4.935, 7.548], [3.639, 0.834, 11.546], [4.253, 4.158, 8.457], [5.99, 9.083, 13.008], [7.31, 9.97, 7.105], [1.17, 2.671, 13.931], [8.701, 7.084, 10.656], [4.71, 5.647, 6.232], [8.704, 3.842, 10.185], [0.608, 2.029, 7.878], [0.932, 1.259, 5.368], [1.056, 0.798, 10.241], [3.703, 7.352, 7.91], [3.941, 4.775, 10.98], [5.804, 9.42, 7.173], [5.206, 2.476, 10.288], [9.37, 8.852, 12.995], [8.168, 1.87, 6.723], [10.449, 1.605, 9.301], [9.794, 10.191, 6.6], [8.499, 2.116, 13.752], [6.134, 10.429, 10.798], [2.917, 6.669, 12.528], [0.265, 6.257, 5.479], [1.03, 7.616, 7.552], [5.348, 8.243, 6.105], [2.071, 10.156, 7.022], [5.714, 8.797, 8.677], [7.937, 3.423, 7.096], [10.076, 2.938, 10.18], [8.584, 0.428, 7.347], [2.642, 1.212, 10.287], [4.048, 3.58, 9.939], [0.701, 4.135, 14.59], [6.418, 3.913, 6.92], [10.377, 4.962, 6.386], [2.784, 7.264, 5.495], [4.319, 7.373, 10.425], [9.682, 7.533, 11.983], [2.159, 4.52, 15.251], [7.073, 5.834, 17.948], [0.256, 6.779, 8.717], [5.258, 1.202, 11.325], [4.557, 3.122, 14.675], [2.973, 2.084, 6.799], [9.422, 7.558, 9.283], [0.846, 8.879, 5.152], [10.199, 3.857, 15.842], [8.918, 4.305, 6.142], [7.31, 2.74, 12.803], [3.541, 0.612, 23.479], [10.16, 7.609, 22.016], [6.027, 2.36, 21.716], [8.465, 5.891, 19.45], [6.024, 5.859, 21.723], [4.566, 7.59, 19.863], [9.904, 2.276, 17.867], [2.026, 0.636, 15.771], [4.494, 5.758, 17.819], [0.188, 5.141, 13.452], [0.775, 9.358, 21.723], [6.662, 3.805, 16.125], [0.773, 5.86, 21.729], [0.598, 7.625, 18.066], [1.861, 5.961, 17.617], [2.248, 2.36, 23.108], [5.98, 0.665, 17.964], [8.789, 4.108, 23.484], [8.75, 2.365, 21.52], [7.271, 0.405, 16.346], [9.837, 0.625, 19.951], [3.503, 2.367, 21.524], [5.201, 5.7, 15.081], [10.16, 4.11, 22.012], [3.314, 2.397, 19.324], [2.088, 4.156, 19.474], [0.54, 4.164, 18.047], [8.621, 2.256, 19.496], [6.025, 9.359, 21.72], [2.005, 9.229, 17.545], [9.889, 5.874, 17.98], [3.501, 9.358, 21.527], [3.538, 4.109, 23.482], [8.747, 5.858, 21.527], [2.246, 5.858, 23.112], [3.337, 9.378, 19.299], [4.87, 9.399, 17.894], [8.579, 9.299, 19.472], [2.246, 9.358, 23.111], [0.891, 0.691, 17.622], [8.789, 0.612, 23.474], [8.788, 7.609, 23.486], [7.496, 9.358, 23.108], [9.952, 7.669, 19.806], [10.164, 0.61, 22.007], [6.348, 4.108, 23.533], [3.498, 5.858, 21.526], [7.497, 2.36, 23.104], [3.538, 7.608, 23.48], [4.913, 0.61, 22.009], [6.35, 0.611, 23.533], [1.098, 4.108, 23.539], [3.196, 5.898, 19.423], [7.495, 5.858, 23.11], [9.937, 4.018, 19.793], [6.064, 4.12, 18.217], [1.1, 0.61, 23.534], [1.098, 7.611, 23.543], [6.347, 7.61, 23.536], [3.527, 7.877, 15.177], [4.604, 0.669, 19.812], [2.131, 0.657, 19.226], [4.91, 4.109, 22.008], [8.75, 9.356, 21.525], [4.65, 4.074, 19.804], [9.962, 9.629, 17.934], [0.776, 2.361, 21.72], [4.91, 7.607, 22.01], [6.767, 4.047, 13.566], [8.784, 9.378, 16.149], [7.414, 4.106, 19.732], [7.32, 0.401, 19.415], [5.159, 7.503, 13.936], [9.884, 0.601, 15.758], [7.242, 2.407, 17.994], [1.816, 9.085, 15.322], [8.394, 2.363, 16.111], [7.68, 8.61, 17.58], [1.958, 2.602, 17.519], [10.369, 1.135, 13.801], [7.414, 7.622, 19.896], [0.289, 9.623, 13.352], [1.177, 6.415, 9.977], [2.927, 2.478, 15.6], [3.335, 5.998, 16.067], [6.066, 1.698, 12.639], [0.136, 8.089, 16.061], [5.98, 7.572, 18.299], [8.78, 5.436, 10.628], [4.649, 2.3, 17.74], [2.115, 7.654, 19.513], [1.036, 6.141, 11.946]]}, "run_times": ["melt and quench of 2 cells with the learned potential PET-MAD, 64 runs (164 atoms): 2,206 to 5,253 s each on 4 vCPUs (AMD EPYC, Intel Xeon).", "r²SCAN relaxation, 128 runs (164 atoms): 121 to 874 s each on 16 vCPUs (AMD EPYC, Intel Xeon).", "HSE06 single point, 4 runs (164 atoms): 380 to 559 s each on 16 vCPUs (AMD EPYC)."]}